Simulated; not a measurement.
{"formula": "Ag2HfSn", "space_group": "P4/mmm", "property": "orbital make-up of the electronic states", "method": {"name": "r²SCAN, with Löwdin's projections of the states", "program": "our DFT code", "known_error": "In our tests on 61 crystals, our DFT code and VASP agreed within 0.05 eV on a centre and 1 point on a share nine times in ten, but another choice of orbitals often changes a share by 10 to 60% of itself, and typically moves a centre by 0.1 eV, or by 0.3 for an early metal's d and 0.7 for a metal's p."}, "notes": ["Our DFT code projects the states on free atoms' orbitals, made orthogonal by Löwdin's method, and our own script averages over energy, so counts and shares are approximate.", "A shell's centre is the mean energy of the middle 80% of its filled states, over all its element's atoms, and its marks are the means around their 10% and 90% points. Its count includes its share of the bonds, so a formally empty shell has one too.", "Energies are from the Fermi level, and states are counted down to −12 eV, or −17 for Hf 5d, Sn 5s and Sn 5p. A shell may have gaps between its marks, so its centre is a mean and needn't be a level. Weight in a distant band can pull a mark far out, and the centre too.", "Densities of states are of both spins, and are converged to about 5%, except beside narrow peaks and in dips. Those at the Fermi level are averaged over about 0.1 eV, so beside a steep edge they take in its tail.", "The rest of the states lies in shells that aren't named, such as most elements' outer s, or in no orbital, as between the atoms. Most metals' empty p shells aren't projected on, so their neighbours' counts and shares take in part of that weight.", "These states are calculated without spin–orbit coupling, which would split Hf 5d and Sn 5p."], "structure": {"cell": {"a": 4.126, "c": 4.624}, "sites": [["Ag", "2e", 0, 0.5, 0.5], ["Hf", "1a", 0, 0, 0], ["Sn", "1c", 0.5, 0.5, 0]], "relaxed_in": "r²SCAN", "starting_structure": "a calculated one from the Alexandria database"}, "values": {"filled_shells": {"Ag 4d": {"electrons_per_atom": 9.8, "centre_eV": -4.93, "lower_mark_eV": -5.8, "upper_mark_eV": -3.6}, "Hf 5d": {"electrons_per_atom": 3.2, "centre_eV": -2.1, "lower_mark_eV": -6.1, "upper_mark_eV": -0.3}, "Sn 5s": {"electrons_per_atom": 1.4, "centre_eV": -7.74, "lower_mark_eV": -9.3, "upper_mark_eV": -3.0}, "Sn 5p": {"electrons_per_atom": 3.1, "centre_eV": -3.12, "lower_mark_eV": -6.0, "upper_mark_eV": -0.9}}, "states_at_the_fermi_level_per_eV_per_atom": 0.37, "mean_states_per_eV_per_atom_in_ranges_from_the_fermi_level": {"−1.5 to 0 eV": 0.56, "−0.3 to 0 eV": 0.41, "0 to 0.3 eV": 0.35, "0 to 1.5 eV": 0.34}, "shares_at_the_fermi_level_percent": {"Hf 5d": 63, "Sn 5p": 12, "Ag 4d": 8, "the rest": 18}, "states_at_the_fermi_level_per_eV_per_atom_of_its_element": {"Ag 4d": 0.056, "Hf 5d": 0.92, "Sn 5s": 0.007, "Sn 5p": 0.17}}, "ground_state": {"method": "r²SCAN", "program": "our DFT code", "energy_above_hull_meV_per_atom": 106, "magnetic_order": "none"}, "notes_on_the_results": {"notes": ["Within 1.5 eV of the Fermi level the density of states, per eV and atom and averaged over about 0.1 eV, is highest (0.68) at −0.45 eV. It stays above half of that from −2.18 to +0.23 eV, which reaches beyond those 1.5 eV. Within 1.5 eV of the Fermi level it is lowest (0.26) at +0.45 eV."]}, "run_times": {"this_property": ["Our DFT code, r²SCAN single point with density of states (4 atoms, 648 k-points, 3,584-point k-mesh for the density of states): 50 s on 4 vCPUs (Intel Xeon)."]}}